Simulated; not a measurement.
{"formula": "Ba2LaGaS5", "space_group": "P-1", "property": "band gap under pressure", "method": {"name": "r²SCAN+rVV10, from cells of slightly less and more volume with the shape and atoms relaxed, at 0 K", "program": "dft", "known_error": "In our tests of r²SCAN on nine mostly stiff crystals without moments, the gap's dE/d ln V was on average 1.0 eV from the measured one and its dE/dP 7 meV per GPa, though a soft crystal's error per GPa can be many times that."}, "notes": ["The remaining notes are on the crystal's structure and ground state.", "The gap in r²SCAN+rVV10 is typically 20 to 30% too narrow, by our tests."], "structure": {"cell": {"a": 7.063, "b": 8.651, "c": 9.284, "alpha": 104.33, "beta": 102.83, "gamma": 108.19}, "sites": [["Ba", "2i", 0.1314, 0.4761, 0.2994], ["Ba", "2i", 0.1744, 0.9946, 0.3028], ["La", "2i", 0.4925, 0.2317, 0.9945], ["Ga", "2i", 0.3006, 0.3681, 0.6823], ["S", "2i", -0.0093, 0.2366, 0.4912], ["S", "2i", 0.1952, 0.9045, 0.9482], ["S", "2i", 0.2, 0.4014, 0.9094], ["S", "2i", 0.4788, 0.6383, 0.6822], ["S", "2i", 0.4893, 0.1959, 0.6761]], "relaxed_in": "r²SCAN+rVV10", "starting_structure": "a guess, made by putting other elements into another crystal's structure, and relaxing or resizing it with learned potentials"}, "values": {"gap_slope_with_pressure_meV_per_GPa": -72.1, "gap_slope_with_log_volume_eV": 2.83, "least_direct_gap_slope_with_log_volume_eV": 3.11, "hydrostatic_bulk_modulus_GPa": 39.3}, "ground_state": {"method": "r²SCAN+rVV10", "program": "dft", "energy_above_hull_meV_per_atom": 12, "band_gap_eV": 2.59, "magnetic_order": "none"}, "notes_on_the_results": {"notes": ["With 2% less and more volume (steps of 0.02 in ln V), and the shape and atoms relaxed, the pressure changes by +0.83 and −0.74 GPa, which is a bulk modulus of 39.3 GPa. Each 1% of volume changes a by 0.43%, b by 0.22% and c by 0.38%, and the angles too.", "The r²SCAN+rVV10 gap changes by −57 meV when squeezed and by +56 meV when stretched, so dE/d ln V is 2.83 eV and dE/dP is −72.1 meV per GPa.", "The least direct gap changes by −63 meV when squeezed and by +62 meV when stretched, so its dE/d ln V is 3.11 eV and its dE/dP is −79.2 meV per GPa.", "The remaining notes are on the crystal's structure and ground state.", "The crystal lies 12 meV per atom above another structure of this formula, one from our own calculations in space group Ima2."]}, "run_times": {"this_property": ["r²SCAN+rVV10 relaxation in a fixed cell, 9 runs (18 atoms, 80 k-points): from 22 s (3 steps) to 59 s (5 steps) on 16 vCPUs (AMD EPYC), summing to 5.7 min.", "r²SCAN+rVV10 single point with band energies, 3 runs (18 atoms): from 14 s (36 k-points, bands at 54 k-points) to 19 s (24 k-points, bands at 66 k-points) on 16 vCPUs (AMD EPYC), summing to 47 s.", "Together these used 1.7 vCPU-hours."]}}